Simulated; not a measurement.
{"series": "Responses to fields and strains: HfO2 with n Ca on cation sites and n anion vacancies, in a cell of 32 formula units, as a (001) film at 0% strain", "what_changes": "the number n", "about": "These values are gathered from the members' own records, and the series may have further members that aren't given here. A pair of members is compared in the methods that have both. The methods disagree on it if two put it in opposite orders, each by more than any stated margin, and it's otherwise too close to tell if one is within that margin. Signs are counted likewise. A percentage is null where the mean size is within the margin. Agreement between methods doesn't show that they're right.", "quantities": [{"quantity": "the polar phase's static permittivity normal to the film", "methods_and_checks": ["DFT, for one domain at 0 K, from structures that the learned potential PET-MAD proposed. Each functional has its own relaxations. Against measurements, the static permittivity of stress-free cells in r²SCAN+rVV10 had errors of −31 to +145% (8 values) in HfO2 and its alloys and −11 to +27% (6 values) in ZrO2 and its alloys."], "members": [{"member": "n = 0 (Hf32O64)", "r²SCAN+rVV10": 21.3, "r²SCAN": 22.0, "PBEsol": 22.2, "LDA": 20.9}, {"member": "n = 1 (Hf31CaO63)", "r²SCAN+rVV10": 21.7, "r²SCAN": 22.4, "PBEsol": 22.7, "LDA": 21.4}, {"member": "n = 2 (Hf30Ca2O62)", "r²SCAN+rVV10": 21.9, "r²SCAN": 22.6, "PBEsol": 22.9, "LDA": 21.7}], "agreement": {"margin": 0.2, "all methods": {"on_each_member's_sign": {"agree": 3, "disagree": 0}, "on_each_pair's_order": {"agree": 2, "disagree": 0, "too_close_to_tell": 1}}, "r²SCAN against r²SCAN+rVV10": {"on_each_member's_sign": {"agree": 3, "disagree": 0}, "on_each_pair's_order": {"agree": 2, "disagree": 0, "too_close_to_tell": 1}, "mean_difference": 0.7, "mean_absolute_difference_as_percent_of_the_mean_size": 3.2, "mean_absolute_difference_in_changes_between_members_as_percent_of_their_mean_size": 0.0}, "PBEsol against r²SCAN+rVV10": {"on_each_member's_sign": {"agree": 3, "disagree": 0}, "on_each_pair's_order": {"agree": 2, "disagree": 0, "too_close_to_tell": 1}, "mean_difference": 0.967, "mean_absolute_difference_as_percent_of_the_mean_size": 4.5, "mean_absolute_difference_in_changes_between_members_as_percent_of_their_mean_size": 16.7}, "LDA against r²SCAN+rVV10": {"on_each_member's_sign": {"agree": 3, "disagree": 0}, "on_each_pair's_order": {"agree": 2, "disagree": 0, "too_close_to_tell": 1}, "mean_difference": -0.3, "mean_absolute_difference_as_percent_of_the_mean_size": 1.4, "mean_absolute_difference_in_changes_between_members_as_percent_of_their_mean_size": 33.3}}}, {"quantity": "the polar phase's e33, in C/m²", "methods_and_checks": ["DFT, for one domain at 0 K, from structures that the learned potential PET-MAD proposed. Each functional has its own relaxations. Signs are for an axis along the polarisation, as counted from the fluorite structure. This quantity wasn't checked against measurements in HfO2 or ZrO2."], "members": [{"member": "n = 0 (Hf32O64)", "r²SCAN+rVV10": -1.4, "r²SCAN": -1.28, "PBEsol": -1.34, "LDA": -1.47}, {"member": "n = 1 (Hf31CaO63)", "r²SCAN+rVV10": -1.3, "r²SCAN": -1.17, "PBEsol": -1.22, "LDA": -1.36}, {"member": "n = 2 (Hf30Ca2O62)", "r²SCAN": -1.06, "PBEsol": -1.11, "LDA": -1.24}]}, {"quantity": "the polar phase's d33 with its plane clamped, in pm/V", "methods_and_checks": ["DFT, for one domain at 0 K, from structures that the learned potential PET-MAD proposed. Each functional has its own relaxations. Signs are for an axis along the polarisation, as counted from the fluorite structure. This quantity wasn't checked against measurements in HfO2 or ZrO2."], "members": [{"member": "n = 0 (Hf32O64)", "r²SCAN+rVV10": -3.42, "r²SCAN": -3.11, "PBEsol": -3.42, "LDA": -3.64}, {"member": "n = 1 (Hf31CaO63)", "r²SCAN+rVV10": -3.26, "r²SCAN": -2.94, "PBEsol": -3.21, "LDA": -3.44}, {"member": "n = 2 (Hf30Ca2O62)", "r²SCAN": -2.74, "PBEsol": -3.0, "LDA": -3.23}]}, {"quantity": "the tetragonal phase's static permittivity normal to the film, with its fourfold axis in the film's plane", "methods_and_checks": ["DFT, for one domain at 0 K, from structures that the learned potential PET-MAD proposed. Each functional has its own relaxations. Against measurements, the static permittivity of stress-free cells in r²SCAN+rVV10 had errors of −31 to +145% (8 values) in HfO2 and its alloys and −11 to +27% (6 values) in ZrO2 and its alloys."], "members": [{"member": "n = 0 (Hf32O64)", "r²SCAN+rVV10": 127.6, "r²SCAN": 194.8, "PBEsol": 144.3, "LDA": 93.1}, {"member": "n = 1 (Hf31CaO63)", "note": "In r²SCAN the tetragonal cell has distorted with the cell's own period, and only 44% of the Hf and Zr that could have eight bonds keep them. That can halve its permittivity. The other methods are in a less distorted form. The tetragonal phase's ions don't respond linearly to fields of ±1 MV/cm in r²SCAN+rVV10, so its linear values may hold only for much smaller ones. The tetragonal phase's atoms moved further after its cell was relaxed, which leaves a stress of 0.4 GPa in r²SCAN.", "r²SCAN+rVV10": 233.4, "r²SCAN": 56.6, "PBEsol": 196.6, "LDA": 100.8}, {"member": "n = 2 (Hf30Ca2O62)", "note": "In every method the tetragonal cell has distorted with the cell's own period, and only 31 to 36% of the Hf and Zr that could have eight bonds keep them. That can halve its permittivity.", "r²SCAN+rVV10": 26.8, "r²SCAN": 28.1, "PBEsol": 28.6, "LDA": 27.0}], "agreement": {"margin": 0.9, "all methods": {"on_each_member's_sign": {"agree": 3, "disagree": 0}, "on_each_pair's_order": {"agree": 2, "disagree": 1}}, "r²SCAN against r²SCAN+rVV10": {"on_each_member's_sign": {"agree": 3, "disagree": 0}, "on_each_pair's_order": {"agree": 2, "disagree": 1}, "mean_difference": -36.1, "mean_absolute_difference_as_percent_of_the_mean_size": 63.3, "mean_absolute_difference_in_changes_between_members_as_percent_of_their_mean_size": 118.1}, "PBEsol against r²SCAN+rVV10": {"on_each_member's_sign": {"agree": 3, "disagree": 0}, "on_each_pair's_order": {"agree": 3, "disagree": 0}, "mean_difference": -6.1, "mean_absolute_difference_as_percent_of_the_mean_size": 14.3, "mean_absolute_difference_in_changes_between_members_as_percent_of_their_mean_size": 25.9}, "LDA against r²SCAN+rVV10": {"on_each_member's_sign": {"agree": 3, "disagree": 0}, "on_each_pair's_order": {"agree": 3, "disagree": 0}, "mean_difference": -55.6, "mean_absolute_difference_as_percent_of_the_mean_size": 43.1, "mean_absolute_difference_in_changes_between_members_as_percent_of_their_mean_size": 64.3}}}, {"quantity": "the monoclinic phase's static permittivity normal to the film, with its long axis (when stress-free) along the film's normal and its twofold axis in the film's plane", "methods_and_checks": ["DFT, for one domain at 0 K, from structures that the learned potential PET-MAD proposed. Each functional has its own relaxations. Against measurements, the static permittivity of stress-free cells in r²SCAN+rVV10 had errors of −31 to +145% (8 values) in HfO2 and its alloys and −11 to +27% (6 values) in ZrO2 and its alloys."], "members": [{"member": "n = 0 (Hf32O64)", "r²SCAN+rVV10": 14.5, "r²SCAN": 14.9, "PBEsol": 15.2, "LDA": 14.5}, {"member": "n = 1 (Hf31CaO63)", "r²SCAN+rVV10": 14.6, "r²SCAN": 15.0, "PBEsol": 15.3, "LDA": 14.5}, {"member": "n = 2 (Hf30Ca2O62)", "r²SCAN+rVV10": 14.7, "r²SCAN": 15.1, "PBEsol": 15.4, "LDA": 14.5}], "agreement": {"margin": 0.2, "all methods": {"on_each_member's_sign": {"agree": 3, "disagree": 0}, "on_each_pair's_order": {"agree": 0, "disagree": 0, "too_close_to_tell": 3}}, "r²SCAN against r²SCAN+rVV10": {"on_each_member's_sign": {"agree": 3, "disagree": 0}, "on_each_pair's_order": {"agree": 0, "disagree": 0, "too_close_to_tell": 3}, "mean_difference": 0.4, "mean_absolute_difference_as_percent_of_the_mean_size": 2.7, "mean_absolute_difference_in_changes_between_members_as_percent_of_their_mean_size": null}, "PBEsol against r²SCAN+rVV10": {"on_each_member's_sign": {"agree": 3, "disagree": 0}, "on_each_pair's_order": {"agree": 0, "disagree": 0, "too_close_to_tell": 3}, "mean_difference": 0.7, "mean_absolute_difference_as_percent_of_the_mean_size": 4.8, "mean_absolute_difference_in_changes_between_members_as_percent_of_their_mean_size": null}, "LDA against r²SCAN+rVV10": {"on_each_member's_sign": {"agree": 3, "disagree": 0}, "on_each_pair's_order": {"agree": 0, "disagree": 0, "too_close_to_tell": 3}, "mean_difference": -0.1, "mean_absolute_difference_as_percent_of_the_mean_size": 0.7, "mean_absolute_difference_in_changes_between_members_as_percent_of_their_mean_size": null}}}]}